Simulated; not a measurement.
{"formula": "TiVF6", "space_group": "Fm-3m", "property": "effective masses", "method": {"name": "r²SCAN+U without spin–orbit coupling or phonons, as the bare bands' conductivity masses, averaged over each edge's carriers at 300 K", "program": "The DFT code and BoltzTraP2 26.3.1"}, "notes": ["The distance to the next band is the least at one k-point, among the states within 0.1 eV of the edge.", "A density-of-states mass is that of one band with both spins which would hold as many carriers.", "The moments are held in their order, which a real crystal may have lost at 300 K. Another order, even of nearly the same energy, can halve or double a heavy mass.", "These masses can depend strongly on the U, and with the same U two codes differed by a quarter in one of our tests. Real carriers in such a crystal may hop as small polarons, which are left out.", "The remaining notes are on the crystal's structure and ground state.", "In our tests on five chlorides and bromides, the gap in r²SCAN with a U was up to 1.5 eV too narrow. We have tested no fluoride, whose gap may be several eV too narrow.", "r²SCAN+U can choose the wrong magnetic order, or give one to a crystal that really has none."], "caution": "Some of these results are doubtful; see the notes after them.", "structure": {"cell": {"a": 7.827}, "sites": [["Ti", "4a", 0, 0, 0], ["V", "4b", 0.5, 0.5, 0.5], ["F", "24e", 0.2411, 0, 0]], "relaxed_in": "r²SCAN+U (U = 1.4 eV on Ti and 1 eV on V)", "starting_structure": "a guess, made by putting other elements into another crystal's structure, and relaxing or resizing it with learned potentials"}, "values": {"electron_mass_mₑ": 4.3, "electron_density_of_states_mass_mₑ": 7.5, "effective_density_of_conduction_states_at_300_K_per_cm3": 5.1e+20, "conduction_bottom_at": "L", "distance_to_the_next_conduction_band_of_its_spin_eV": 0.02, "distance_to_the_conduction_bottom_of_the_other_spin_eV": 0.45, "hole_mass_mₑ": 6.8, "hole_density_of_states_mass_mₑ": 21, "effective_density_of_valence_states_at_300_K_per_cm3": 2.4e+21, "valence_top_at": "X", "distance_to_the_next_valence_band_of_its_spin_eV": 0.0, "distance_to_the_valence_top_of_the_other_spin_eV": "over 3"}, "ground_state": {"method": "r²SCAN+U", "program": "dft", "energy_above_hull_meV_per_atom": 0, "magnetic_order": "ferromagnetic", "kind_of_order_is_decided_in_this_method": false}, "notes_on_the_results": {"notes": ["Holes, whose edge lies at X: 6.75 mₑ in all directions. Their density-of-states mass, that of one band with both spins which would hold as many carriers as all their valleys do, is 20.9 mₑ. Two bands of one spin meet at the edge. The other spin's edge lies about 4.72 eV lower.", "The gap of these bands, 0.74 eV, is well under HSE06's, 1.36, but HSE06 can overstate the gaps of such compounds, so either may be the nearer.", "The remaining notes are on the crystal's structure and ground state.", "The magnetic order is undecided, since the lowest states are too close to rank with confidence."], "on_the_method": {"known_error": "We have no test on magnets or on bands as narrow as its electrons' and holes', whose masses depend strongly on the functional and the U, and whose real carriers often hop as small polarons."}}, "run_times": {"this_property": ["r²SCAN+U single point with band energies, 2 runs (8 atoms, 432 k-points, spin-polarised): 7 s (bands at 22 k-points) and 7 s (bands at 1 k-point) on 4 vCPUs (AMD EPYC).", "r²SCAN+U single point with band energies, 5 runs (8 atoms, 432 k-points, spin-polarised): from 8 s (bands at 137 k-points) to 12 s (bands at 320 k-points) on 16 vCPUs (AMD EPYC), summing to 48 s.", "BoltzTraP2, band interpolation and Boltzmann transport (8 atoms, 9 bands, 586 irreducible k-points): 23 s on 4 vCPUs (Intel Xeon).", "Together these used 15 vCPU-minutes."]}}